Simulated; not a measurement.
{"formula": "NaNbSe2", "space_group": "P6_3/mmc", "property": "Seebeck coefficient against doping and temperature", "of": {"carriers": "electrons"}, "method": {"name": "Boltzmann equation at a constant relaxation time, on r²SCAN's bands with spin–orbit coupling", "program": "The DFT code and BoltzTraP2 26.3.1", "known_error": "In our tests on 18 doped crystals with gaps under 1 eV in r²SCAN, it missed 76 measured coefficients by 24 μV/K in the median, and nine in ten by under 100. Our checks add no k-points between the lines that a note describes, so a value can occasionally be off by several times what they show, above all where many bands cross near an edge, as in a supercell."}, "notes": ["Each mass is that of one parabolic band with as many electrons and the same conductivity or Seebeck coefficient. Those are of the electrons alone, and count the undoped crystal's own among them.", "The values without an axis are for grains of all orientations side by side.", "While one sign of carrier conducts, the coefficient depends on how the relaxation time changes with energy, and not on its length. The second set of values has scattering in proportion to the density of states, which in doped crystals missed measurements by more, nearly always falling short, and sometimes had the wrong sign.", "The highest power factor is sought among the dopings of 10¹⁷ to 10²¹ per cm³ that give the coefficient the carriers' own sign, and leave the Fermi level within 0.5 eV of the gap.", "Doping only moves the Fermi level in the static crystal's bands, which is crude at 10²¹ per cm³. Phonon drag and polarons are left out, and whether the crystal can be so doped or so heated isn't calculated."], "caution": "Some of these results are doubtful; see the notes after them.", "values": {"net_doping_per_cm3": [1e+18, 1e+19, 1e+20, 1e+21], "seebeck_coefficient_microvolt_per_K": {"300 K": [-589, -392, -204, null], "600 K": [-658, -486, -291, -116], "900 K": [-173, -469, -338, -153]}, "seebeck_coefficient_with_scattering_by_density_of_states_microvolt_per_K": {"300 K": [-534, -337, -152, null], "600 K": [-530, -430, -239, null], "900 K": [170, -296, -287, -113]}, "seebeck_coefficient_by_axis_microvolt_per_K": {"a": {"300 K": [-588, -390, -203, -66], "600 K": [-653, -485, -290, -118], "900 K": [-98, -455, -341, -158]}, "c": {"300 K": [-591, -394, null, null], "600 K": [-664, -487, -292, null], "900 K": [null, -484, -336, null]}}, "conductivity_over_relaxation_time_1e18_per_ohm_m_s": {"300 K": [0.045, 0.45, 4.4, 39], "600 K": [0.043, 0.41, 4.1, 37], "900 K": [0.19, 0.43, 3.8, 35]}, "conductivity_over_relaxation_time_by_axis_1e18_per_ohm_m_s": {"a": {"300 K": [0.035, 0.35, 3.5, 30], "600 K": [0.033, 0.32, 3.2, 28], "900 K": [0.16, 0.33, 2.9, 27]}, "c": {"300 K": [0.065, 0.65, null, 58], "600 K": [0.062, 0.61, 6.0, null], "900 K": [null, 0.61, 5.5, null]}}, "undoped_seebeck_coefficient_microvolt_per_K": {"600 K": null, "900 K": null}, "undoped_seebeck_coefficient_with_scattering_by_density_of_states_microvolt_per_K": {"600 K": 378, "900 K": 231}, "undoped_seebeck_coefficient_by_axis_microvolt_per_K": {"a": {"600 K": -40, "900 K": 5}, "c": {"600 K": null, "900 K": null}}, "undoped_conductivity_over_relaxation_time_1e18_per_ohm_m_s": {"600 K": 0.01, "900 K": 0.19}, "undoped_conductivity_over_relaxation_time_by_axis_1e18_per_ohm_m_s": {"a": {"600 K": 0.0087, "900 K": 0.16}, "c": {"600 K": 0.014, "900 K": null}}, "undoped_carriers_of_each_sign_per_cm3": {"600 K": 1.3e+17, "900 K": 2.6e+18}, "fermi_level_above_the_conduction_band_bottom_eV": {"300 K": [-0.11, -0.05, 0.02, 0.15], "600 K": [-0.28, -0.16, -0.04, 0.14], "900 K": [-0.39, -0.29, -0.11, 0.11]}, "conductivity_mass_in_electron_masses": {"300 K": [0.62, 0.62, 0.63, 0.72], "600 K": [0.68, 0.68, 0.69, 0.75], "900 K": [0.74, 0.74, 0.75, 0.81]}, "seebeck_mass_in_electron_masses": {"300 K": [2.1, 2.1, 2.1, null], "600 K": [2.2, 2.2, 2.2, 2.2], "900 K": [2.1, 2.1, 2.1, 2.1]}, "highest_power_factor_over_relaxation_time_1e10_W_per_m_K2_s": {"300 K": null, "600 K": 54, "900 K": 82}, "doping_at_that_power_factor_per_cm3": {"300 K": null, "600 K": 6e+20, "900 K": 9e+20}, "seebeck_coefficient_at_that_power_factor_microvolt_per_K": {"300 K": null, "600 K": -154, "900 K": -162}, "gap_of_these_bands_eV": 0.69}, "structure": {"cell": {"a": 3.565, "c": 14.838}, "sites": [["Na", "2a", 0, 0, 0], ["Nb", "2b", 0, 0, 0.25], ["Se", "4f", "1/3", "2/3", 0.1395]], "relaxed_in": "r²SCAN", "starting_structure": "a calculated one from the Materials Project"}, "ground_state": {"method": "r²SCAN", "program": "dft", "energy_above_hull_meV_per_atom": 0, "magnetic_order": "none"}, "notes_on_the_results": {"notes": ["The undoped crystal's own electrons and holes change the coefficient by 10 μV/K or more up to 10¹⁸ per cm³ at 600 K and up to 10¹⁹ at 900 K, and the second set's often at heavier doping and lower temperature too. Those values hang on the gap, and on giving electrons and holes the same relaxation time. r²SCAN usually makes a gap too narrow. HSE06 gives these bands a gap of 0.97 eV.", "The bands have a gap of 0.69 eV, against a gap of 0.70 eV without spin–orbit coupling.", "The sums count the calculated bands' states within 1.2 eV of the band edges, with BoltzTraP2's limit on the Fermi function's argument (fd._FD_XMAX) set to 60. For the second set, our script finds the mean squared velocity at each energy in bins of 0.005 meV, on up to eight randomly shifted k-meshes.", "BoltzTraP2 interpolated the bands from 235 k-points that symmetry leaves distinct, and misses further points near the edges by about 1 meV. The crystal's lattice planes lie up to 14.8 Å apart, so each k-point near a band edge was put on a line of 12 across the zone, at right angles to those planes. As a check, the sums were repeated with lines of half as many, and with a Fourier series that is smoother from one line to the next, each time with other random shifts. That changes the given tables of Seebeck coefficients and conductivities by 5% or less, with a coefficient's size taken as at least 86 μV/K and at most 500. Any that it changes by over 5%, or doesn't give, is null, as is an axis's coefficient wherever its conductivity is. So is any mass or power factor that rests on one, or itself changes by over 10%, or whose best doping isn't settled.", "The undoped values hang on the gap, and the coefficient above all on the assumption that electrons and holes have the same relaxation time. At 300 K so few carriers cross the gap that they aren't given.", "The remaining notes are on the crystal's structure and ground state.", "At its size, the gap in r²SCAN is typically 20 to 40% too narrow, by our tests, and can be under half the real one."]}, "run_times": {"this_property": ["r²SCAN+SOC single point with band energies, 2 runs (8 atoms, 128 k-points): 11 s (bands at 32 k-points) and 18 s (bands at 103 k-points) on 16 vCPUs (AMD EPYC).", "r²SCAN+SOC single point with band energies (8 atoms, 128 k-points, bands at 146 k-points): 73 s on 4 vCPUs (Intel Xeon).", "BoltzTraP2, band interpolation and Boltzmann transport, 3 runs (8 atoms, 8 bands): from 10 s (136 irreducible k-points) to 16 s (235 irreducible k-points) on 4 vCPUs (AMD EPYC), summing to 39 s.", "Together these used 15 vCPU-minutes."]}}